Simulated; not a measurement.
{"what": "Modifying a surface, as before an etch: added I, on bare VN(100)", "coverage": "4 I atoms in the cell, which is 6.0 per nm², or 1/2 for each (1×1) cell of the unreconstructed face", "series": "The coverage changes, through 1, 2, 4, 6 and 8 in the cell.", "method": "Plane-wave PAW DFT in our DFT code, with a smooth cutoff centred on 570 eV, a shifted 4×4 mesh, a dipole correction, and Gaussian smearing of 0.2 eV, extrapolated to zero. Slabs and gases were relaxed in r²SCAN+rVV10. RPBE and rev-vdW-DF2 are single points on the r²SCAN+rVV10 structures and lattice, and of those only rev-vdW-DF2 has dispersion. The cell keeps the untreated lattice, so a modified layer can be strained. Energies have no zero-point, thermal or spin–orbit terms, and none is a barrier. Each slab's energy had a search for lower electronic states, spin-polarised ones included. Each gas is the lowest of a few shapes, in each functional's own lowest spin, which needn't be the measured ground state.", "starting_surface": "V₃₂N₃₂, over 67.0 Å². The slab was cut from the bulk crystal, with 4 atomic layers. The lowest 2 are held at the bulk's places.", "search": "Basin hopping with short anneals, on the learned potentials PET-MAD-XS and PET-MAD-S (1.6), which have no spin, tried 6,738 structures, with the added atoms on the surface, in its bonds and beneath it. The lowest structures on like materials and with other added elements were also tried here, first on a learned potential. The surface's own atoms could move, but none was added or lost. A structure didn't count if a molecule had come off, if two like added atoms had bonded, if one lay among the held atoms, or if it stood over 6 Å above the starting top. DFT calculated 13 of them and relaxed 4, with PET-MAD-S choosing the optimiser's steps. The lowest in this cell needn't be the real surface's form, nor one that it can reach.", "known_errors": "This surface's values haven't been checked against measurements. On elemental metals, r²SCAN+rVV10 overbound 14 measured adatoms by a mean 12% of their bonds (0.41 eV), and RPBE erred by 5%. Against nine measured enthalpies of reactions among main-group gases, the bare electronic energies were off by a mean 2% (0.16 eV) in r²SCAN+rVV10, 8% in RPBE, 5% in rev-vdW-DF2 and 2% in HSE06. Against four of tungsten's fluorides, which also lack spin–orbit coupling, r²SCAN+rVV10 overbound by a mean 7% (0.9 eV). Removal energies haven't been checked against measurements, and aren't etch rates. They can jump by several eV between coverages, with how well the hole heals. Of about 1,600 whose remaining atoms another calculation also reached, a fifth were over 10% lower with the rest in its lowest known form. RPBE's removal energies can be far below the others'. In one test each on Si, TiN and HfO₂, relaxing the slabs in RPBE at its own volume raised them by 1, 5 and 19% (up to 0.65 eV), which closed under a fifth of that difference. A second search, twice as hard and from another seed, ended over 0.05 eV a cell above or below the first in 3 of 78 plain overlayers, and in 33 of 76 rebuilt layers. Those 33 differed by a median 3% of the mean reaction energy (0.04 eV), and four by over 10%. On the same structures and one k-point, VASP differed from our DFT code by a mean 0.7% in both 173 reaction energies (0.01 eV) and 100 removal energies (0.03 eV). Lower structures can still have been missed. A rebuilt layer's shift of levels depends on the structure that its search ended in, which all the methods share. In 76 such layers a second search moved it by a mean 22% (0.24 eV) in r²SCAN+rVV10, and by up to 2 eV, with a change of sign. It moved 78 plain overlayers' shifts by a mean 4%, and seven of those by 0.05 to 0.5 eV. ", "doubts": ["Some of these results are doubtful; see the notes after them."], "lowest_structure_in_r²SCAN+rVV10": "Back bonds broken in the cell: 1. Added atoms that lie beneath a neighbour: 0.", "reaction_energies_eV (negative is downhill)": [{"reaction": "1/2 I₂(g) → I(surface)", "mean_from_the_starting_surface": {"r²SCAN+rVV10": -1.3, "RPBE": -0.41, "rev-vdW-DF2": -0.88}, "methods_on_its_sign": "they agree", "mean_from_2_to_4_in_the_cell": {"r²SCAN+rVV10": -1.04, "RPBE": -0.3, "rev-vdW-DF2": -0.91}}, {"reaction": "I(g) → I(surface)", "mean_from_the_starting_surface": {"r²SCAN+rVV10": -2.34, "RPBE": -1.41, "rev-vdW-DF2": -2.0}, "methods_on_its_sign": "they agree"}, {"reaction": "HI(g) → I(surface) + 1/2 H₂(g)", "mean_from_the_starting_surface": {"r²SCAN+rVV10": -1.25, "RPBE": -0.37, "rev-vdW-DF2": -0.87}, "methods_on_its_sign": "they agree"}], "taking_off_an_atom": {"about": "The energy to take one atom of the surface into the gas, alone or with ligands from within 5 Å. PET-MAD-S ranked up to 12 unlike atoms that have enough within that reach, mostly with only their own and the nearest others, and DFT relaxed what the easiest of those left behind. That had no further search, so each value is an upper bound on its reaction's energy in this cell. A lone atom was taken from a modified site. Bonds and moves are net changes, since a like atom can drop into the hole. Only these products were tried.", "from_this_surface": [{"leaves_as": "V(g)", "its_unpaired_electrons_in_r²SCAN+rVV10": 5, "energy_eV": {"r²SCAN+rVV10": 7.73, "RPBE": 6.28, "rev-vdW-DF2": 7.22}, "methods_on_the_sign": "they agree", "bonds_cut": {"V–N": 4, "V–I": 3}, "net_bonds_gained_by_the_rest": {"V–I": -1}, "atoms_tried": 4, "largest_move_of_the_rest_Å": 1.09, "doubts": ["Some of these results are doubtful; see the notes after them."], "notes_on_the_results": {"doubts": ["It's magnetic in r²SCAN+rVV10 (34.0 μB over all atoms) but hardly or not at all in rev-vdW-DF2, so that may be r²SCAN's known excess of magnetism.", "In r²SCAN+rVV10 the program warned of: unconfirmed state.", "In RPBE the program warned of: unconfirmed state.", "In rev-vdW-DF2 the program warned of: unconfirmed state."]}}, {"leaves_as": "VI₄(g)", "its_unpaired_electrons_in_r²SCAN+rVV10": 1, "energy_eV": {"r²SCAN+rVV10": 4.69, "RPBE": 0.99, "rev-vdW-DF2": 3.48}, "methods_on_the_sign": "they agree", "bonds_cut": {"V–N": 5, "V–I": 7}, "net_bonds_gained_by_the_rest": {"V–N": 1}, "its_ligands": "It had 1 of its 4 ligands, and took 3 from other atoms.", "atoms_tried": 4, "largest_move_of_the_rest_Å": 1.15, "doubts": ["Some of these results are doubtful; see the notes after them."], "notes_on_the_results": {"doubts": ["It's magnetic in r²SCAN+rVV10 (33.9 μB over all atoms) but hardly or not at all in rev-vdW-DF2, so that may be r²SCAN's known excess of magnetism.", "In r²SCAN+rVV10 the program warned of: unconfirmed state.", "In RPBE the program warned of: unconfirmed state.", "In rev-vdW-DF2 the program warned of: unconfirmed state."]}}], "from_the_starting_surface": [{"leaves_as": "V(g)", "its_unpaired_electrons_in_r²SCAN+rVV10": 5, "energy_eV": {"r²SCAN+rVV10": 7.63, "RPBE": 6.79, "rev-vdW-DF2": 8.02}, "methods_on_the_sign": "they agree", "bonds_cut": {"V–N": 5}, "atoms_tried": 1, "largest_move_of_the_rest_Å": 0.19, "doubts": ["Some of these results are doubtful; see the notes after them."], "with_the_rest_in_its_lowest_known_form": {"about": "Another calculation reached a lower structure of the remaining atoms, by taking VBr₄ off the surface with added Br (4 in the cell). Getting there from this one may take several hops, which weren't calculated, or only another order of the spins.", "energy_eV": {"r²SCAN+rVV10": 7.47, "RPBE": 6.84, "rev-vdW-DF2": 8.05}, "doubts": ["Some of these results are doubtful; see the notes after them."], "notes_on_the_results": {"doubts": ["It's magnetic in r²SCAN+rVV10 (34.9 μB over all atoms) but hardly or not at all in rev-vdW-DF2, so that may be r²SCAN's known excess of magnetism.", "In r²SCAN+rVV10 the program warned of: unconfirmed state.", "In RPBE the program warned of: unconfirmed state.", "In rev-vdW-DF2 the program warned of: unconfirmed state."]}}, "notes_on_the_results": {"doubts": ["It's magnetic in r²SCAN+rVV10 (34.2 μB over all atoms) but hardly or not at all in rev-vdW-DF2, so that may be r²SCAN's known excess of magnetism.", "In r²SCAN+rVV10 the program warned of: unconfirmed state.", "In RPBE the program warned of: unconfirmed state.", "In rev-vdW-DF2 the program warned of: unconfirmed state."]}}]}, "the_modified_layer": {"about": "All in r²SCAN+rVV10, as means over each group. For the surface's own atoms, two numbers are the values before and after the modification. Bonds are judged by distance. A back bond joins two of the starting surface's atoms, other than H and terminal groups, and counts as broken once it's 25% longer or another atom has gone into it. ICOHP (more negative for a stronger covalent bond, and not a bond energy) and the bond order ICOBI come from our DFT code's own, still provisional projection, and compare only between bonds of the same elements. Bader's charges are left out where their basins are in doubt. Löwdin's depend on the projection, and show only trends.", "added_atoms": [{"atoms": "4 I, bonded to 2 V", "height_over_those_Å": 2.28, "Bader_charge_e": -0.44, "Löwdin_charge_e": -0.2, "I–V": {"length_Å": 2.853, "range_Å": [2.7, 3.02], "ICOHP_eV": -1.95, "ICOBI": 0.47}}], "lowest_and_highest_added_atom_over_the_starting_top_Å": [2.47, 2.66], "mean_distance_to_the_nearest_like_added_atom_Å": {"I": 3.88}, "the_surface's_atoms": [{"atoms": "5 V, bonded to 1 I of the added atoms", "rise_Å": 0.15, "Bader_charge_e": [1.71, 1.71], "change_of_Löwdin_charge_e": -0.04, "size_of_the_Hirshfeld_moment_μB": [0.86, 1.04], "back_bonds_an_atom": {"before": 5.0, "kept": 5.0}, "kept_back_bonds": {"to": "N", "length_Å": [2.032, 2.064], "ICOHP_eV": [-3.55, -3.32], "ICOBI": [0.576, 0.517]}}, {"atoms": "1 V, bonded to 3 I of the added atoms", "rise_Å": 1.17, "Bader_charge_e": [1.71, 1.61], "change_of_Löwdin_charge_e": 0.05, "size_of_the_Hirshfeld_moment_μB": [0.93, 1.9], "back_bonds_an_atom": {"before": 5.0, "kept": 4.0, "broken": 1.0}, "kept_back_bonds": {"to": "N", "length_Å": [2.057, 2.244], "ICOHP_eV": [-3.4, -2.1], "ICOBI": [0.544, 0.356]}}], "broken_back_bonds_in_the_cell": 1, "the_cell's_net_and_summed_absolute_moments_μB": {"before": [5.45, 36.8], "after": [2.4, 37.6], "note": "18.9 of that last sum lies on the held atoms at the slab's back, and not in the modified layer."}}, "levels_eV": {"work_function_before_and_after": {"r²SCAN+rVV10": [3.64, 5.58], "RPBE": [3.5, 5.0], "rev-vdW-DF2": [4.04, 5.26]}, "its_change": {"r²SCAN+rVV10": 1.93, "RPBE": 1.5, "rev-vdW-DF2": 1.22}}, "other_structures": {"others_that_r²SCAN+rVV10_relaxed_to_within_0.01_to_0.2_eV_a_cell": 2, "some_with_other_sites_or_bonds (which needn't be the next lowest)": [{"r²SCAN+rVV10_energy_above_this_one_eV_a_cell": 0.05, "added_atoms": "4 I bonded to 1 V. Broken bonds of the surface's own: 0."}]}, "structure": {"about": "Relaxed in r²SCAN+rVV10, in Cartesian Å, and without its 32 deepest atoms.", "cell": [[8.183, 0.0, 0.0], [0.0, 8.183, 0.0], [0.0, 0.0, 26.0]], "added": ["I 0.72 4.25 11.00", "I 3.84 7.47 10.98", "I 0.09 8.00 10.94", "I 4.85 3.34 10.81"], "others": ["V 1.87 6.23 9.27", "V 5.96 2.19 8.34", "N 8.16 2.06 8.30", "N 6.10 8.17 8.30", "N 2.09 4.16 8.30", "V 0.15 4.03 8.29", "N 4.02 6.07 8.29", "V 4.15 8.00 8.28", "V 8.04 0.07 8.26", "N 0.03 6.14 8.23", "N 2.02 8.14 8.23", "V 4.01 4.16 8.21", "V 2.05 2.05 8.20", "N 4.04 2.00 8.19", "N 6.17 4.14 8.19", "V 6.16 6.09 8.17", "V 2.04 8.13 6.38", "V 4.02 6.13 6.28", "V 0.07 6.12 6.28", "V 2.05 4.12 6.26", "V 6.17 4.10 6.26", "V 4.12 1.96 6.23", "V 0.02 2.03 6.22", "N 6.13 2.03 6.21", "V 6.13 8.16 6.21", "N 4.09 4.08 6.20", "N 2.06 2.02 6.18", "N 6.14 6.13 6.18", "N 0.02 4.09 6.17", "N 0.01 8.16 6.17", "N 4.08 8.14 6.17", "N 2.05 6.14 6.11"]}, "notes_on_the_results": {"doubts": ["It's magnetic in r²SCAN+rVV10 (37.6 μB over all atoms) but hardly or not at all in rev-vdW-DF2, so that may be r²SCAN's known excess of magnetism.", "In r²SCAN+rVV10 the program warned of: unconfirmed state.", "In RPBE the program warned of: unconfirmed state.", "Of the starting surface: It's magnetic in r²SCAN+rVV10 (36.8 μB over all atoms) but hardly or not at all in rev-vdW-DF2, so that may be r²SCAN's known excess of magnetism.", "Of the starting surface: In r²SCAN+rVV10 the program warned of: unconfirmed state.", "Of the starting surface: In RPBE the program warned of: unconfirmed state.", "Of the starting surface: In rev-vdW-DF2 the program warned of: unconfirmed state."]}, "run_times": ["r²SCAN+rVV10 relaxation of the starting surface in our DFT code, with other functionals' single points (64 atoms): 5,488 s on 16 vCPUs (AMD EPYC).", "r²SCAN+rVV10 relaxations of a gas in our DFT code, with other functionals' single points, 6 runs (1 to 5 atoms): 29 to 3,544 s each on 8 vCPUs (AMD EPYC, AMD EPYC 9755).", "relaxations with the treatment undone, on the learned potential PET-MAD-S (1.6): 33 s on 32 vCPUs (Intel Xeon 6975P-C).", "r²SCAN+rVV10 relaxations of the surfaces that products leave behind, in our DFT code, with other functionals' single points, 2 runs (63 atoms): 2,286 to 6,830 s each on 32 vCPUs (AMD EPYC, Intel Xeon 6975P-C).", "basin hopping on the learned potentials PET-MAD-XS and PET-MAD-S (1.6), 2 runs (68 atoms): 682 to 795 s each on 16 vCPUs (AMD EPYC, Intel Xeon).", "r²SCAN+rVV10 relaxations of a coverage's candidates in our DFT code, with other functionals' single points (68 atoms): 7,990 s on 32 vCPUs (AMD EPYC).", "relaxations with a learned potential, and not DFT, 2 runs (68 atoms): 1 to 2 s each on one shared H100."]}